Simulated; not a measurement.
{"formula": "Mg8Ni2Pd", "space_group": "C2/m", "property": "orbital make-up of the electronic states", "method": {"name": "r²SCAN, with Löwdin's projections of the states", "program": "our DFT code", "known_error": "In our tests on 61 crystals, our DFT code and VASP agreed within 0.05 eV on a centre and 1 point on a share nine times in ten, but another choice of orbitals often changes a share by 10 to 60% of itself, and typically moves a centre by 0.1 eV, or by 0.3 for an early metal's d and 0.7 for a metal's p."}, "notes": ["Our DFT code projects the states on free atoms' orbitals, made orthogonal by Löwdin's method, and our own script averages over energy, so counts and shares are approximate.", "A shell's centre is the mean energy of the middle 80% of its filled states, over all its element's atoms, and its marks are the means around their 10% and 90% points. Its count includes its share of the bonds, so a formally empty shell has one too.", "Energies are from the Fermi level, and states are counted down to −12 eV. A shell may have gaps between its marks, so its centre is a mean and needn't be a level. Weight in a distant band can pull a mark far out, and the centre too.", "Densities of states are of both spins, and are converged to about 5%, except beside narrow peaks and in dips. Those at the Fermi level are averaged over about 0.1 eV, so beside a steep edge they take in its tail."], "caution": "Some of these results are doubtful; see the notes after them.", "values": {"filled_shells": {"Ni 3d": {"electrons_per_atom": 9.2, "centre_eV": -1.51, "lower_mark_eV": -2.2, "upper_mark_eV": -0.9}, "Pd 4d": {"electrons_per_atom": 9.7, "centre_eV": -3.13, "lower_mark_eV": -3.8, "upper_mark_eV": -2.2}}, "states_at_the_fermi_level_per_eV_per_atom": 0.39, "mean_states_per_eV_per_atom_in_ranges_from_the_fermi_level": {"−1.5 to 0 eV": 0.86, "−0.3 to 0 eV": 0.41, "0 to 0.3 eV": 0.37, "0 to 1.5 eV": 0.31}, "shares_at_the_fermi_level_percent": {"Ni 3d": 23, "Pd 4d": 3, "the rest": 74}, "states_at_the_fermi_level_per_eV_per_atom_of_its_element": {"Ni 3d": 0.48, "Pd 4d": 0.13}}, "structure": {"cell": {"a": 14.099, "b": 4.431, "c": 6.732, "beta": 113.94}, "sites": [["Mg", "4i", 0.1165, 0, 0.4536], ["Mg", "4i", 0.1759, 0, 0.9292], ["Mg", "4i", 0.3401, 0, 0.7737], ["Mg", "4i", 0.4612, 0, 0.2616], ["Ni", "4i", 0.2924, 0, 0.3472], ["Pd", "2a", 0, 0, 0]], "relaxed_in": "r²SCAN", "starting_structure": "a calculated one from the Alexandria database"}, "ground_state": {"method": "r²SCAN", "program": "our DFT code", "energy_above_hull_meV_per_atom": 66, "magnetic_order": "none"}, "notes_on_the_results": {"notes": ["Within 1.5 eV of the Fermi level the density of states, per eV and atom and averaged over about 0.1 eV, is highest (2.43) at −1.45 eV. It stays above half of that from −1.83 to −1.18 eV, which reaches beyond those 1.5 eV. Within 1.5 eV of the Fermi level it is lowest (0.27) at +1.30 eV.", "The rest of the states lies in shells that aren't named, such as most elements' outer s, or in no orbital, as between the atoms. At the Fermi level it is so large that the named shells are a poor description. Most metals' empty p shells aren't projected on, so their neighbours' counts and shares take in part of that weight."]}, "run_times": {"this_property": ["Our DFT code, r²SCAN single point with density of states (11 atoms, 486 k-points, 2,816-point k-mesh for the density of states): 43 s on 16 vCPUs (AMD EPYC)."]}}